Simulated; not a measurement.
{"formula": "ZnGeAsP", "space_group": "Cc", "property": "point defect", "of": {"defect": "As vacancy"}, "method": {"name": "HSE06 supercell at one k-point, with the atoms held where r²SCAN left them after a search in PBEsol, and corrected for its size", "program": "VASP 6.6.1, with our DFT code for the band gap and the permittivities, and pydefect 0.10.1 for the correction", "known_error": "Seven anion vacancies' levels were 0.5 eV from measured ones on average."}, "notes": ["Charges from +3 to −1 were calculated, in a supercell of 48 atoms whose images lie 10.3 Å apart. There, at one mean-value k-point, away from Γ, VASP relaxed twelve defect structures with PBEsol, and then, with r²SCAN, the best at each charge that the defect held. A relaxation stops, often at its first step in the second functional, once it is predicted to gain under 4 meV more in the first or 8 meV in the second, and that gain is counted. One that runs out of steps may have up to 50 meV left. The size correction (after Kumagai and Oba) uses a static permittivity of 13.3 to 13.7 by axis.", "The remaining notes are on the crystal's structure and ground state.", "The gap in r²SCAN is typically 20 to 30% too narrow, by our tests."], "caution": "Some of these results are doubtful; see the notes after them.", "values": {"host_band_gap_eV": 1.61, "stable_charges": [1, 0, -1], "further_charges_may_be_stable": true, "transition_levels": [{"charges": "+1/0", "above_valence_band_eV": 0.28, "below_conduction_band_eV": 1.33}, {"charges": "0/-1", "above_valence_band_eV": 0.61, "below_conduction_band_eV": 1.0}]}, "structure": {"cell": {"a": 7.87, "b": 7.863, "c": 6.72, "beta": 125.5}, "sites": [["Zn", "4a", 0, 0.1345, 0], ["Ge", "4a", 0.0136, 0.3798, 0.5001], ["As", "4a", 0.1341, 0.1245, 0.7501], ["P", "4a", 0.1317, 0.3781, 0.2505]], "relaxed_in": "r²SCAN", "starting_structure": "a calculated one from the Open Quantum Materials Database"}, "ground_state": {"method": "r²SCAN", "program": "our DFT code", "energy_above_hull_meV_per_atom": 3, "magnetic_order": "none"}, "notes_on_the_results": {"notes": ["VASP then ran HSE06 on three of the defect's structures and on the perfect cell, with the atoms held. Those are the states that were stable in r²SCAN or might become so, and the hybrid hasn't tested any other charge. The valence-band top is the perfect cell's highest level, moved by r²SCAN's step from its k-point to the true top, and the gap of 1.6 eV is HSE06's by our DFT code.", "As the Fermi level rises through the gap, the defect's charge goes from +1 to 0, then −1. (+1/0) lies 0.28 eV above the valence-band top and 1.33 eV below the conduction-band bottom. (0/−1) lies 0.61 eV above the valence-band top and 1.00 eV below the conduction-band bottom.", "Counting from the valence-band top, the study from r²SCAN's energies, in the same gap, has (0/−1) at 0.60 eV.", "At a charge of +1, its 2 nearest Ge (at first 2.43 Å away) move about 0.2 Å inwards, and its 2 nearest Zn (at first 2.45 Å away) move about 0.35 Å outwards. At a charge of 0, with one unpaired electron and 54% of the atoms' spin on two Ge and one As, its 2 nearest Ge (at first 2.43 Å away) move about 0.3 Å inwards, and its 2 nearest Zn (at first 2.45 Å away) move about 0.3 Å outwards. At a charge of −1, its 2 nearest Ge (at first 2.43 Å away) move about 0.4 Å inwards, and its 2 nearest Zn (at first 2.45 Å away) move about 0.25 Å outwards.", "The study in r²SCAN has these doubts, which the hybrid hasn't tested. With the Fermi level at the valence-band top, P on As's site and a distant vacancy of P together cost 0.6 eV less, so there this vacancy may turn into such a pair."]}, "run_times": {"this_property": ["Our DFT code, r²SCAN single point (8 atoms, 60 k-points): 8 s on 4 vCPUs (AMD EPYC).", "Our DFT code, HSE06 single point with band energies (8 atoms, 100 k-points, bands at 3 k-points): 98 s on 16 vCPUs (AMD EPYC).", "Our DFT code, r²SCAN single point with band energies (8 atoms, 128 k-points, bands at 4 k-points): 13 s on 4 vCPUs (AMD EPYC).", "Our DFT code, r²SCAN DFPT Γ-point phonons, permittivity and Born charges with their ground state (8 atoms, 128 k-points, 432-point k-mesh for the density and further k-points of its own for the field's response): 1.7 min on 16 vCPUs (AMD EPYC).", "pydefect, finite-size charge corrections, 13 runs: 2 to 3 s each on 4 vCPUs, summing to 30 s.", "Its runs, timed or not, include those on the perfect crystal, and the semilocal search for the defect's structures."]}}